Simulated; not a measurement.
{"step": "Si–H + H₂O → Si–OH + H₂", "site": "a dangling bond on Si, backed by two O and one Si", "place": "1.4 Å into the amorphous SiO₂ from interface 1, strained Si₀.₇₅Ge₀.₂₅(110) under SiO₂", "stack": "SiO₂ on strained Si₀.₇₅Ge₀.₂₅(110)", "series": ["a molecule that takes the H off one passivated site (at H123, a dangling bond on Si, backed by two O and one Si) in a stack of SiO₂ on strained Si₀.₇₅Ge₀.₂₅(110), by the molecule", "water at one passivated site (at H123, a dangling bond on Si, backed by two O and one Si) in a stack of SiO₂ on strained Si₀.₇₅Ge₀.₂₅(110), by the passivant", "the step X–H + H₂O → X–OH + H₂ (X is the site's own atom), at the dangling bonds in a stack of SiO₂ on strained Si₀.₇₅Ge₀.₂₅(110)", "X–H + H₂O → X–OH + H₂ (X is the site's own atom), at the dangling bond that H123 leaves in a stack of SiO₂ on Si(110), and in stacks of the same bonding, by the channel's share of Ge"], "model": "The clean cell has 231 atoms and is 10.9 × 11.5 Å in the plane. It repeats 19 Å of Si₀.₇₅Ge₀.₂₅ and 12 Å of amorphous SiO₂, with no vacuum. In the plane the Si₀.₇₅Ge₀.₂₅ has r²SCAN's lattice constant of Si (a = 5.444 Å). The alloy has its share of Ge in each plane, at random, but its atoms that bond to the film's anions are all Si, and so are those that bear H. Its band edges are those of a 16-atom cell, which in r²SCAN lay within 0.06 eV (about 10% of the gap) of the mean of six random 64-atom ones. The film is one small, fully bonded network of about 2.3 g/cm³, which stands in for the glass. The channel's atoms with one, two and three bonds to O number 10, 1 and 0 at interface 1, and 10, 0 and 0 at interface 2. The cell has the bonds of a model of SiO₂ on Si(110). That is one of 48 networks that were annealed by switching bonds under a model of springs, with six H atoms on chosen sorts of site. The learned potential PET-MAD relaxed the lowest, and r²SCAN chose among eight for a low energy, a clean gap, a small field in the channel and a usual density. The cell was aged until 47 anneals and pushes with PET-MAD proposed nothing that r²SCAN put 0.01 eV lower. r²SCAN then relaxed its atoms and its period. A real interface has many local structures, and this is only one.", "method": "Plane-wave PAW DFT in our DFT code, with waves that fade out about a cutoff of 510 eV and end at 561, the one k-point (¼, ¼, ¼) and 0.01 eV of Gaussian smearing. A model of springs sketched routes for this step, with its possible partners and the sides from which they meet. A learned potential followed those, and proposed 4 routes. The meta-GGA r²SCAN took a single point at each one's top, and relaxed the ends of each, with all atoms free in a fixed lattice. It ran a climbing-image nudged elastic band of five inner images on 3 of them, and the one with about the lowest top is given, with a preference for the named bonds and for low ends. The screened hybrid HSE06 then relaxed that route's ends and band again. The values in the double range-separated hybrid HISS are single points on HSE06's structures. The values in r²SCAN+rVV10 and the GGA RPBE are single points on r²SCAN's structures. The periodic images of each stage's fitted dipole are removed by this study's own model of layered dielectrics. Every functional's start, top and end were solved with a search for lower electronic states. This is one step at one site of one model, and another mechanism can be lower. The energies have no vibrations, tunnelling or temperature.", "known_errors": "Against 10 measured activation energies of H₂'s reaction with dangling bonds and of the H's loss, with zero-point terms, HSE06 was 0.35 eV off on average (16% of their size). That missed our marks, but beat predicting no change between like cases. The others' mean misses were: HISS 0.36 eV (17%), r²SCAN 0.39 eV (18%). At the Si and Ge of a channel, its barriers counted from H₂ in the gas were on average 0.33 eV too low (21%), and its energies to free an H atom 0.48 eV too high (18%). Some of the measured barriers count from H₂ dissolved in the oxide, which could move that first error by 0.1 eV (6%) either way. Those are all in Si, SiGe, SiC or SiO₂, and no other material's, passivant's or step's energy was checked. In 162 cases drawn at random, a wider search from another seed found a top over 0.1 eV lower in r²SCAN for 11, by up to 1.05 eV (65% of its barrier). In 124 cases, VASP's r²SCAN barrier on the same structures differed by 0.01 eV on average (0.9%).", "notes": ["In r²SCAN another route's end, with the products placed otherwise, lies 0.55 eV under this one's, so the barrier from there is that much higher."], "conventions": "The reaction energy is the end's less the start's. Each is this route's own local minimum, with the reactants or the products side by side, and their lowest form can lie well under it. Atoms keep their numbers in the clean stack, but for added ones and the site's own H, which follow those, and z runs across the layers. Each near atom is given in one periodic image, so a bond may cross the cell's edge. An IAO charge is an atom's charge in our DFT code's intrinsic atomic orbitals.", "bonds_in_HSE06": {"broken": ["Si122–H232", "O233–H235"], "formed": ["Si122–O233", "H232–H235"]}, "barrier_eV": {"HSE06": 1.73, "HISS": 1.88, "r²SCAN": 1.65, "r²SCAN+rVV10": 1.65, "RPBE": 1.66}, "reverse_barrier_eV": {"HSE06": 1.75, "HISS": 1.97, "r²SCAN": 1.73, "r²SCAN+rVV10": 1.72, "RPBE": 1.44}, "reaction_energy_eV": {"HSE06": -0.02, "HISS": -0.1, "r²SCAN": -0.08, "r²SCAN+rVV10": -0.07, "RPBE": 0.22}, "eV over the neutral passivated site alone and H₂O in the gas": {"start": {"HSE06": -0.22, "HISS": -0.29, "r²SCAN": -0.42, "r²SCAN+rVV10": -0.62, "RPBE": 0.2}, "top": {"HSE06": 1.51, "HISS": 1.59, "r²SCAN": 1.23, "r²SCAN+rVV10": 1.03, "RPBE": 1.86}, "end": {"HSE06": -0.24, "HISS": -0.38, "r²SCAN": -0.5, "r²SCAN+rVV10": -0.69, "RPBE": 0.42}}, "agreement_of_the_functionals": {"spread_of_the_barrier": "0.23 eV, or 13% of HSE06's barrier", "all_give_the_reaction_energy_one_sign": false}, "paths": {"HSE06": {"distance_along_it_angstrom": [0.0, 1.97, 3.99, 6.05, 8.04, 9.86, 11.96], "uncorrected_energy_eV": [0.0, 0.07, 0.14, 1.73, 0.24, 0.0, -0.02], "lengths_angstrom": {"Si122–H232": [1.47, 1.47, 1.48, 1.72, 2.93, 3.32, 3.74], "Si122–O233": [2.88, 3.1, 2.91, 1.84, 1.64, 1.62, 1.62], "H232–H235": [2.63, 2.98, 2.18, 0.98, 0.74, 0.74, 0.74], "O233–H235": [0.96, 0.96, 0.96, 1.29, 2.16, 2.23, 2.38]}}, "r²SCAN": {"distance_along_it_angstrom": [0.0, 2.2, 4.2, 5.96, 7.58, 9.06, 10.3], "uncorrected_energy_eV": [0.0, 0.15, 1.65, 0.26, -0.06, -0.05, -0.08], "lengths_angstrom": {"Si122–H232": [1.47, 1.48, 1.72, 2.84, 3.23, 3.53, 3.72], "Si122–O233": [2.84, 2.82, 1.86, 1.65, 1.63, 1.62, 1.63], "H232–H235": [2.71, 2.29, 0.98, 0.74, 0.74, 0.74, 0.74], "O233–H235": [0.97, 0.97, 1.3, 2.14, 2.25, 2.14, 2.28]}}}, "hydrogen's_vibrations_in_r²SCAN": {"moving_atoms_with_all_others_held": ["H232", "H235"], "harmonic_modes_per_cm": {"start": [466, 784, 831, 1190, 2225, 3626], "top": ["1143i", 452, 968, 1279, 1771, 1967], "end": [241, 373, 458, 523, 689, 4358]}, "zero_point_energy_to_add_eV": {"barrier": {"H": -0.167, "D": -0.118}, "reverse_barrier": {"H": -0.013, "D": -0.009}, "reaction_energy": {"H": -0.154, "D": -0.109}}}, "rates": {"about": "Estimates as (kT/h) exp(−barrier/kT), with any zero-point term above, and with no entropy or tunnelling. They are for atoms that already lie as at that end, so the supply of a reactant isn't in them. A barrier under 0.15 eV has none, nor has a path with no top between its ends, or an end that is held or that lies over a dip. The isotope ratio is from the harmonic partition functions of the modes above. An error of 0.1 eV is a factor of 18 at 125 °C, and of 6 at 400 °C.", "forward at 125 °C": {"log10_per_second": {"HSE06": -6.9, "HISS": -8.8, "r²SCAN": -5.9, "r²SCAN+rVV10": -5.9, "RPBE": -6.0}, "spread_in_decades": 2.9, "rate_over_that_with_D_for_every_moving_H": 4.5}, "forward at 400 °C": {"log10_per_second": {"HSE06": 1.4, "HISS": 0.3, "r²SCAN": 2.0, "r²SCAN+rVV10": 2.0, "RPBE": 2.0}, "spread_in_decades": 1.7, "rate_over_that_with_D_for_every_moving_H": 2.6}, "reverse at 125 °C": {"log10_per_second": {"HSE06": -9.1, "HISS": -11.9, "r²SCAN": -8.8, "r²SCAN+rVV10": -8.7, "RPBE": -5.1}, "spread_in_decades": 6.8, "rate_over_that_with_D_for_every_moving_H": 2.0}, "reverse at 400 °C": {"log10_per_second": {"HSE06": 0.1, "HISS": -1.5, "r²SCAN": 0.3, "r²SCAN+rVV10": 0.4, "RPBE": 2.5}, "spread_in_decades": 4.0, "rate_over_that_with_D_for_every_moving_H": 1.9}}, "electrons_in_HSE06": {"gap of Si₀.₇₅Ge₀.₂₅, eV": 0.9, "start": {"iao_charges": {"H232": -0.15, "O233": -0.74, "H234": 0.4, "H235": 0.39, "Si122": 1.2}}, "top": {"iao_charges": {"H232": -0.15, "O233": -0.78, "H234": 0.41, "H235": 0.25, "Si122": 1.42}}, "end": {"iao_charges": {"H232": -0.04, "O233": -0.86, "H234": 0.39, "H235": 0.06, "Si122": 1.49}}}, "ends_in_HSE06": {"start": [{"atom": "H232", "bonds_angstrom": {"Si122": 1.472}}, {"atom": "O233", "bonds_angstrom": {"H234": 0.959, "H235": 0.964}, "bond_angles_degrees": [104.7]}, {"atom": "H234", "bonds_angstrom": {"O233": 0.959}}, {"atom": "H235", "bonds_angstrom": {"O233": 0.964}}, {"atom": "Si122", "bonds_angstrom": {"H232": 1.472, "O228": 1.615, "O189": 1.628, "Si113": 2.337}, "bond_angles_degrees": [102.8, 108.3, 109.4, 109.7, 110.6, 115.3]}], "end": [{"atom": "H232", "bonds_angstrom": {"H235": 0.745}}, {"atom": "O233", "bonds_angstrom": {"H234": 0.967, "Si122": 1.624}, "bond_angles_degrees": [112.2]}, {"atom": "H234", "bonds_angstrom": {"O233": 0.967}}, {"atom": "H235", "bonds_angstrom": {"H232": 0.745}}, {"atom": "Si122", "bonds_angstrom": {"O228": 1.612, "O233": 1.624, "O189": 1.625, "Si113": 2.317}, "bond_angles_degrees": [102.0, 106.0, 107.2, 112.7, 112.9, 114.9]}]}, "near_atoms_in_HSE06_angstrom": {"start": {"H235": [0.88, -1.2, 1.58], "H232": [-0.11, -0.26, -0.66], "O233": [1.5, -0.46, 1.56], "Si122": [1.22, -0.3, -1.3], "H234": [2.35, -0.85, 1.78], "O163": [-1.57, 0.63, 1.86], "O202": [-0.81, -2.07, 1.22], "O228": [2.04, 1.03, -0.9], "Si130": [-1.91, -0.95, 1.7], "O189": [1.93, -1.71, -0.91], "H129": [1.46, 0.97, 2.55], "O175": [-3.0, -1.02, 0.49], "O193": [-1.42, 1.88, -2.27], "Si113": [0.7, -0.26, -3.58], "O207": [-3.3, 1.48, -0.53], "O128": [1.73, 1.75, 3.08], "Si142": [-3.87, -0.03, -0.49], "O205": [-1.35, -2.73, -2.48], "Si154": [2.71, 2.44, -1.26], "Si118": [-0.55, 1.74, -3.66], "Si159": [-1.27, -3.63, 1.13], "Si157": [2.85, -2.93, -1.43], "Si117": [-0.43, -2.29, -3.78], "O176": [-3.9, -0.56, -2.01], "O225": [0.31, -1.14, 4.35], "O160": [4.15, 1.1, 2.18], "O178": [2.92, -1.31, 4.06], "Si150": [5.37, 0.14, 1.81], "O165": [4.99, -1.33, 2.4], "Si116": [-4.69, -0.29, -3.45], "Si131": [4.53, -1.53, 3.95], "Ge106": [-1.88, -2.18, -5.63], "Si108": [-3.27, -0.21, -5.43]}, "top, those over 0.1 Å from the start": {"H235": [0.0, 0.0, 0.0], "H232": [-0.34, -0.06, -0.92], "O233": [1.08, -0.1, 0.71], "Si122": [1.36, -0.29, -1.11], "H234": [1.01, -0.97, 1.13], "O228": [2.18, 1.08, -1.13], "H129": [1.43, 1.11, 2.25], "Si113": [0.71, -0.29, -3.43], "O128": [1.71, 1.61, 3.03], "Si154": [2.79, 2.54, -1.33]}, "end, those over 0.1 Å from the start": {"H235": [-1.76, -0.4, -2.45], "H232": [-2.01, -0.36, -3.16], "O233": [-0.17, -0.32, -0.69], "Si122": [1.3, -0.3, -1.39], "H234": [-0.35, -1.16, -0.24], "O189": [2.05, -1.66, -0.9], "H129": [1.25, 1.37, 2.48], "O175": [-3.09, -0.99, 0.54], "O193": [-1.34, 2.04, -2.29], "O128": [1.69, 1.68, 3.27], "O205": [-1.23, -2.79, -2.46], "O176": [-4.1, -0.61, -1.94]}}, "other_routes_in_r²SCAN": ["Its top lies 0.18 eV over the given one's.", "Its top lies 0.18 eV over the given one's."], "run_times": ["r²SCAN relaxation in our DFT code (231 atoms): 51 s on 16 vCPUs (AMD EPYC).", "r²SCAN single point with a search for lower states in our DFT code, 4 runs (231 to 234 atoms): 112 to 290 s each on 16 vCPUs (AMD EPYC, AMD EPYC 9755).", "sketches of the reaction's routes from a model of springs: 6 s on 2 vCPUs (AMD EPYC).", "searches for saddles and their ends with a learned potential, and not DFT (234 atoms): 185 s on one shared H100.", "r²SCAN single point in our DFT code, 4 runs (234 atoms): 33 to 121 s each on 16 vCPUs (AMD EPYC, Intel Xeon).", "r²SCAN relaxation of a reaction's end in our DFT code, 8 runs (234 atoms): 87 to 289 s each on 16 vCPUs (AMD EPYC, AMD EPYC 9755, Intel Xeon).", "r²SCAN elastic band in our DFT code, 3 runs (234 atoms): 1,178 to 2,207 s each on 16 vCPUs (AMD EPYC, Intel Xeon).", "HSE06 relaxation in our DFT code (231 atoms): 279 s on 16 vCPUs (AMD EPYC).", "HSE06 single point with a search for lower states in our DFT code (231 atoms): 31 s on one H200.", "HSE06 relaxation of a reaction's end in our DFT code, 2 runs (234 atoms): 285 to 567 s each on 16 vCPUs (AMD EPYC 9R45, Intel Xeon).", "HSE06 elastic band in our DFT code (234 atoms): 3,992 s on 32 vCPUs (Intel Xeon).", "HSE06 single point with a search for lower states in our DFT code, 2 runs (234 atoms): 711 to 908 s each on 32 vCPUs (AMD EPYC, Intel Xeon).", "HSE06 single point with a search for lower states in our DFT code (234 atoms): 33 s on one H100.", "HISS single point with a search for lower states in our DFT code, 3 runs (234 atoms): 917 to 1,141 s each on 32 vCPUs (AMD EPYC, Intel Xeon).", "HISS single point with a search for lower states in our DFT code (231 atoms): 48 s on one H200.", "RPBE single point with a search for lower states in our DFT code, 4 runs (231 to 234 atoms): 75 to 190 s each on 16 vCPUs (AMD EPYC, Intel Xeon).", "r²SCAN+rVV10 single point with a search for lower states in our DFT code, 4 runs (231 to 234 atoms): 100 to 134 s each on 16 vCPUs (AMD EPYC, Intel Xeon).", "r²SCAN displacements of hydrogen in our DFT code, 3 runs (234 atoms): 360 to 892 s each on 16 vCPUs (Intel Xeon)."]}